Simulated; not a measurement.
{"material": "amorphous LuTaO₄ on GaN", "family": "amorphous insulators on GaN and silicon carbide", "design": {"channel": "GaN", "host": "Lu", "guest": "Ta", "share": 0.5, "nitrogen": 0}, "what": "one cell of amorphous LuTaO₄", "formula": "Lu16Ta16O64", "method": "Quenched from the melt with the learned potential PET-MAD, which also gave the vibrations, and relaxed with its cell in r²SCAN (our DFT code). The gap with vibrations is from one snapshot, so its difference from the gap at rest is noisy. A gap is at Γ. It passes over one filled level for every 20 anions, and up to as many empty ones that are spread over fewer than ten atoms. The optical permittivity is from r²SCAN in VASP.", "check_against_measurements": {"summary": "Barriers for holes were compared with 18 photoemission values from three groups, mostly of simple oxides on GaN. A change of insulator within one group's values was 0.63 eV off, against 1.03 eV for predicting no change, but among the metal oxides alone it was hardly better than predicting no change. Barriers for electrons failed the same check (1.6 eV off, no better than no change), and oxynitrides, the interface's own dipole and the other properties are unchecked.", "properties": {"barrier for holes": {"bar": "missed, with an error in a change of 0.63 eV, where 0.5 was allowed and predicting no change gives 1.03", "least_change_taken_as_resolved": "0.65 eV"}}, "failed": {"barrier for electrons": "an error in a change of 1.63 eV, against a bar of 0.50 and 1.60 for predicting no change"}}, "known_limit": "Against 12 measured cases on GaN and SiC, ten of this method's conduction edges were within about 0.8 eV, as often high as low. MgO's was about 3 eV too low, and that of an oxide of Al and Ti 1.5 eV too high. So a change in the barrier for electrons between insulators was no better than predicting none.", "caveats": ["By our own rule, a cell is partly crystallised if its cations' strongest Bragg peak is over half a perfect crystal's. Glassy ones have 0.15 to 0.4 of it, and some lie between.", "The hybrid's gaps of these glasses can miss those of real films by about 2 eV either way. Silica's is 9.9 eV against a measured 8.9 (Afanas'ev and Stesmans, 2000), and MgO's barriers on GaN are 2.3 eV for holes and 0.1 for electrons, against a measured 1.2 and 2.8 (Supardan and colleagues, 2019)."], "quench_ps": 14.1, "partly_crystallised": false, "density_g_cm3": 8.721, "optical_permittivity_zz": 3.95, "gap_ev": {"r2scan": 4.159, "hse06": 5.323, "dielectric_dependent_pbe0": 6.122, "dielectric_dependent_pbe0_with_vibrations": 5.979}, "cations": {"Lu": {"anions_around": 6.625, "median_bond_angstrom": 2.251}, "Ta": {"anions_around": 5.75, "median_bond_angstrom": 1.953}}, "largest_force_left_ev_angstrom": 0.045, "structure_from_learned_potential": {"lattice_angstrom": [[10.862, 0.0, 0.0], [0.0, 10.862, 0.0], [0.0, 0.0, 10.862]], "sites_fractional": [["O", 0.4787, 0.9326, 0.0876], ["O", 0.9835, 0.614, 0.8066], ["Lu", 0.8061, 0.0039, 0.4768], ["Lu", 0.114, 0.9231, 0.5068], ["O", 0.4861, 0.0049, 0.8365], ["O", 0.9681, 0.8747, 0.3793], ["O", 0.3206, 0.3533, 0.8691], ["O", 0.2775, 0.1388, 0.7353], ["Ta", 0.9023, 0.3176, 0.6457], ["Lu", 0.1994, 0.2411, 0.5635], ["O", 0.7053, 0.9573, 0.1328], ["Ta", 0.8098, 0.2538, 0.2785], ["O", 0.693, 0.568, 0.9774], ["Lu", 0.6765, 0.5358, 0.4243], ["O", 0.7714, 0.671, 0.7365], ["O", 0.7132, 0.654, 0.2331], ["Lu", 0.5913, 0.8325, 0.238], ["O", 0.4533, 0.8587, 0.3734], ["O", 0.2039, 0.3434, 0.3895], ["O", 0.8815, 0.3951, 0.8423], ["Ta", 0.3176, 0.5018, 0.7475], ["O", 0.9539, 0.8527, 0.8501], ["O", 0.3141, 0.3993, 0.6133], ["Ta", 0.5932, 0.2282, 0.5118], ["Ta", 0.1639, 0.1992, 0.8688], ["O", 0.1007, 0.0705, 0.149], ["Lu", 0.0251, 0.438, 0.3885], ["O", 0.8264, 0.2282, 0.1086], ["O", 0.2892, 0.1337, 0.97], ["O", 0.581, 0.6731, 0.5377], ["O", 0.7426, 0.8473, 0.3677], ["O", 0.0424, 0.0829, 0.8753], ["Lu", 0.6238, 0.8011, 0.6985], ["Ta", 0.8783, 0.7528, 0.3024], ["Ta", 0.2847, 0.4192, 0.0477], ["O", 0.4917, 0.6973, 0.1313], ["O", 0.663, 0.8258, 0.9], ["Lu", 0.2845, 0.9639, 0.0802], ["O", 0.2765, 0.8726, 0.8902], ["O", 0.6464, 0.2417, 0.3148], ["Ta", 0.0179, 0.4781, 0.9158], ["Ta", 0.9092, 0.6261, 0.6252], ["Lu", 0.8341, 0.7184, 0.9489], ["Ta", 0.1605, 0.189, 0.2639], ["O", 0.7562, 0.9418, 0.6735], ["O", 0.8529, 0.1824, 0.7501], ["O", 0.0088, 0.4868, 0.5923], ["O", 0.1742, 0.9091, 0.6919], ["O", 0.6197, 0.3326, 0.8432], ["O", 0.4512, 0.4632, 0.0462], ["O", 0.2922, 0.2992, 0.1741], ["O", 0.8323, 0.4164, 0.3461], ["O", 0.5363, 0.188, 0.6628], ["O", 0.0348, 0.6313, 0.3039], ["Ta", 0.3359, 0.9561, 0.7472], ["Lu", 0.662, 0.5026, 0.7846], ["O", 0.9998, 0.2741, 0.5135], ["O", 0.4322, 0.8349, 0.6697], ["Ta", 0.2041, 0.6786, 0.2754], ["O", 0.2566, 0.6462, 0.6719], ["O", 0.9672, 0.0202, 0.6088], ["O", 0.1133, 0.3348, 0.9885], ["O", 0.5907, 0.0482, 0.4511], ["O", 0.1957, 0.5441, 0.8926], ["O", 0.1428, 0.106, 0.4137], ["O", 0.8648, 0.09, 0.3084], ["O", 0.7808, 0.4505, 0.6236], ["O", 0.3185, 0.0017, 0.5426], ["O", 0.0163, 0.285, 0.2557], ["O", 0.2197, 0.5388, 0.1487], ["O", 0.4758, 0.5574, 0.7664], ["O", 0.5527, 0.3985, 0.499], ["O", 0.0147, 0.7552, 0.612], ["O", 0.4151, 0.2103, 0.438], ["O", 0.3259, 0.0601, 0.259], ["Lu", 0.3878, 0.7149, 0.5126], ["Ta", 0.8972, 0.9989, 0.7688], ["O", 0.0847, 0.2983, 0.7344], ["O", 0.216, 0.7807, 0.4173], ["O", 0.8978, 0.8091, 0.1356], ["Lu", 0.1321, 0.7525, 0.7944], ["O", 0.5595, 0.4724, 0.2673], ["Lu", 0.7643, 0.2374, 0.9236], ["Lu", 0.3963, 0.3965, 0.3604], ["Ta", 0.5862, 0.5635, 0.1211], ["Lu", 0.4679, 0.2105, 0.8459], ["O", 0.2155, 0.7979, 0.1594], ["O", 0.8009, 0.0359, 0.9283], ["O", 0.5938, 0.1512, 0.9882], ["O", 0.772, 0.2174, 0.5297], ["Lu", 0.899, 0.0195, 0.1189], ["O", 0.9498, 0.5602, 0.0398], ["O", 0.3357, 0.5874, 0.3623], ["Ta", 0.6105, 0.977, 0.985], ["Ta", 0.4156, 0.0288, 0.4061], ["O", 0.8476, 0.644, 0.4604]]}, "structure_after_r2scan": {"lattice_angstrom": [[10.798, 0.021, 0.04], [0.021, 11.245, -0.023], [0.04, -0.023, 10.536]], "sites_fractional": [["O", 0.4766, 0.9258, 0.0883], ["O", 0.9847, 0.6155, 0.8156], ["Lu", 0.8063, 0.0023, 0.473], ["Lu", 0.1165, 0.9308, 0.4949], ["O", 0.4822, 0.0076, 0.8383], ["O", 0.9656, 0.876, 0.3753], ["O", 0.3183, 0.3486, 0.8664], ["O", 0.2762, 0.1384, 0.7334], ["Ta", 0.9056, 0.3168, 0.6426], ["Lu", 0.2006, 0.2393, 0.5612], ["O", 0.7028, 0.9577, 0.1381], ["Ta", 0.8153, 0.254, 0.2832], ["O", 0.6849, 0.5765, 0.977], ["Lu", 0.6818, 0.5309, 0.428], ["O", 0.7701, 0.6655, 0.737], ["O", 0.7115, 0.6563, 0.2345], ["Lu", 0.5901, 0.8297, 0.2398], ["O", 0.4555, 0.8681, 0.3793], ["O", 0.2094, 0.3369, 0.3826], ["O", 0.8798, 0.3949, 0.8437], ["Ta", 0.3142, 0.4982, 0.7456], ["O", 0.9532, 0.856, 0.8485], ["O", 0.3141, 0.4022, 0.6012], ["Ta", 0.5985, 0.2301, 0.5107], ["Ta", 0.1612, 0.1988, 0.8724], ["O", 0.1013, 0.0654, 0.149], ["Lu", 0.0352, 0.4381, 0.376], ["O", 0.8297, 0.2262, 0.1081], ["O", 0.2863, 0.1302, 0.9721], ["O", 0.576, 0.6667, 0.5354], ["O", 0.7394, 0.8452, 0.3755], ["O", 0.0395, 0.0847, 0.8755], ["Lu", 0.6311, 0.7986, 0.6931], ["Ta", 0.8749, 0.7523, 0.3046], ["Ta", 0.2807, 0.4209, 0.0476], ["O", 0.4808, 0.6957, 0.1459], ["O", 0.6647, 0.8294, 0.8992], ["Lu", 0.2801, 0.9594, 0.0797], ["O", 0.2715, 0.8782, 0.8888], ["O", 0.6485, 0.2489, 0.3106], ["Ta", 0.0118, 0.4773, 0.9234], ["Ta", 0.915, 0.6219, 0.6264], ["Lu", 0.8311, 0.7161, 0.948], ["Ta", 0.1655, 0.1889, 0.2557], ["O", 0.757, 0.9425, 0.6727], ["O", 0.8541, 0.1832, 0.7446], ["O", 0.0151, 0.4876, 0.5874], ["O", 0.1794, 0.9007, 0.6804], ["O", 0.6136, 0.3376, 0.8601], ["O", 0.4435, 0.4741, 0.0478], ["O", 0.2918, 0.295, 0.1618], ["O", 0.8392, 0.4165, 0.3412], ["O", 0.5527, 0.1876, 0.6703], ["O", 0.0322, 0.6384, 0.307], ["Ta", 0.3362, 0.9599, 0.7426], ["Lu", 0.6594, 0.4969, 0.7859], ["O", 0.0039, 0.2805, 0.5043], ["O", 0.4375, 0.8385, 0.671], ["Ta", 0.2013, 0.6788, 0.2714], ["O", 0.2586, 0.6436, 0.6747], ["O", 0.9703, 0.0203, 0.6049], ["O", 0.1072, 0.3339, 0.988], ["O", 0.5985, 0.0545, 0.4456], ["O", 0.1949, 0.5345, 0.8982], ["O", 0.1473, 0.1093, 0.412], ["O", 0.867, 0.0915, 0.307], ["O", 0.7856, 0.4481, 0.622], ["O", 0.3253, 0.0089, 0.5436], ["O", 0.0216, 0.2819, 0.2487], ["O", 0.2043, 0.5277, 0.1603], ["O", 0.4714, 0.5482, 0.7689], ["O", 0.5619, 0.3957, 0.5127], ["O", 0.0163, 0.7492, 0.6111], ["O", 0.4206, 0.2123, 0.4417], ["O", 0.332, 0.0645, 0.2535], ["Lu", 0.3854, 0.7217, 0.5135], ["Ta", 0.8984, 0.9997, 0.7696], ["O", 0.0844, 0.2932, 0.7305], ["O", 0.2184, 0.7875, 0.4094], ["O", 0.8936, 0.8073, 0.1321], ["Lu", 0.1323, 0.7563, 0.7929], ["O", 0.5552, 0.4765, 0.2754], ["Lu", 0.7617, 0.2347, 0.9226], ["Lu", 0.3954, 0.4069, 0.3883], ["Ta", 0.5785, 0.5679, 0.1266], ["Lu", 0.4666, 0.2092, 0.8523], ["O", 0.2115, 0.7894, 0.1456], ["O", 0.7982, 0.0371, 0.9276], ["O", 0.5939, 0.146, 0.9919], ["O", 0.7797, 0.2209, 0.5172], ["Lu", 0.8975, 0.0154, 0.1195], ["O", 0.9391, 0.5539, 0.0511], ["O", 0.3253, 0.5878, 0.3712], ["Ta", 0.6087, 0.9772, 0.9853], ["Ta", 0.4234, 0.0356, 0.4028], ["O", 0.8448, 0.6449, 0.4618]]}, "run_times": ["r²SCAN and HSE06 on the channel's crystal in our DFT code (4 atoms): 11 s on 16 vCPUs (Intel Xeon).", "melt, quench and vibrations of the glass with PET-MAD, 6 runs (96 atoms): 1,146 to 2,656 s each on 4 vCPUs (AMD EPYC, Intel Xeon).", "r²SCAN relaxation of the glass in our DFT code, 6 runs (96 atoms): 163 to 670 s each on 16 vCPUs (AMD EPYC, Intel Xeon).", "levels of the glass in our DFT code, once with HSE06 and twice with dielectric-dependent PBE0, 6 runs (96 atoms): 315 to 1,113 s each on 16 vCPUs (AMD EPYC, Intel Xeon).", "melt and quench of the insulator on the channel with PET-MAD, 10 runs (279 atoms): 763 to 3,593 s each on 16 vCPUs (AMD EPYC, Intel Xeon).", "r²SCAN relaxation of the stack in our DFT code, 10 runs (369 atoms): 353 to 608 s each on 16 vCPUs (AMD EPYC, Intel Xeon)."]}